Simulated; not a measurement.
{"formula": "Sr3Ag2In9", "space_group": "Immm", "property": "relaxed structure and formation energy", "method": {"name": "r²SCAN", "program": "dft", "known_error": "On alloys and other crystals with few anions or none in our tests, it missed measured formation enthalpies by 0.05 eV per atom and volumes by 1.5% on average. Its competing phases and elements may have used any of our builds. Put on one zero, their energies agreed within 0.13 meV per atom in nine of ten, but about one magnetic run in fifty ended in another state."}, "notes": ["The hull is built from a list of measured and predicted phases of these elements, in the same method. Most of those were relaxed by a learned potential and then loosely by DFT, which in a few left the potential's cell as it was.", "In our tests the cohesive energies of 22 transition metals missed by 0.4 eV per atom on average, and a compound carries its elements' errors in proportion.", "The states at the Fermi level are averaged over about 0.1 eV.", "A label such as Sr1 counts that element's sites, in the structure's order.", "The formation energy is relative to fcc Sr (ferromagnetic in r²SCAN, unlike the real metal; the moments lower that metal by about 8 meV per Sr atom), fcc Ag and tetragonal In.", "Our list of phases has no other structure of this formula, so none was compared."], "structure": {"cell": {"a": 4.849, "b": 10.798, "c": 14.137}, "sites": [["Sr", "2a", 0, 0, 0], ["Sr", "4i", 0, 0, 0.3038], ["Ag", "4h", 0, 0.1867, 0.5], ["In", "2d", 0.5, 0, 0.5], ["In", "8l", 0, 0.2832, 0.1402], ["In", "8l", 0, 0.3658, 0.346]], "relaxed_in": "r²SCAN", "before_relaxation": {"source": "a calculated one from the Alexandria database", "space_group": "Immm", "cell": {"a": 4.938, "b": 10.834, "c": 14.146}, "sites": [["Sr", "2a", 0, 0, 0], ["Sr", "4i", 0, 0, 0.3004], ["Ag", "4h", 0, 0.1763, 0.5], ["In", "2d", 0.5, 0, 0.5], ["In", "8l", 0, 0.2836, 0.1415], ["In", "8l", 0, 0.3648, 0.3487]]}}, "values": {"formation_energy_eV_per_atom": -0.434, "energy_above_hull_meV_per_atom": 2, "cohesive_energy_eV_per_atom": 2.77, "band_gap_eV": 0.0, "states_at_fermi_level_per_eV_per_atom": 0.24, "unenhanced_sommerfeld_coefficient_mJ_per_K2_per_mol_of_atoms": 0.56, "density_g_per_cm3": 6.78, "volume_Å3_per_atom": 26.43, "magnetic_order": "none", "dimensions_of_bonding": 3, "is_polar": false, "nearest_neighbours_Å": {"In–In": 2.9, "Ag–In": 2.91, "Sr–Ag": 3.43, "Sr–In": 3.46}, "neighbours": {"Sr1": "12 In (8 at 3.57 and 4 at 3.64 Å)", "Sr2": "2 Ag at 3.43 Å and 12 In at 3.46 to 3.83 Å", "Ag": "8 In (2 at 2.91 and 6 at 3.15 Å) and 2 Sr at 3.43 Å", "In1": "4 In at 3.07 Å, 4 Ag at 3.15 Å and 4 Sr at 3.68 Å [cuboctahedron]", "In2": "4 In (2 at 2.92, 1 at 3.04 and 1 at 3.07 Å), 2 Ag at 3.15 Å and 4 Sr (2 at 3.46, 1 at 3.64 and 1 at 3.83 Å)", "In3": "4 In (1 at 2.90, 2 at 2.92 and 1 at 3.04 Å), 1 Ag at 2.91 Å and 4 Sr (2 at 3.53 and 2 at 3.57 Å)"}, "lowest_mixture_of_other_formulas": [{"formula": "SrAgIn3", "space_group": "I4mm", "share_of_atoms": 0.714, "formation_energy_eV_per_atom": -0.415, "structure_is_by_analogy": true}, {"formula": "SrIn4", "space_group": "I4/mmm", "share_of_atoms": 0.179, "formation_energy_eV_per_atom": -0.407, "structure_is_from": "the Materials Project"}, {"formula": "SrIn2", "space_group": "P6_3/mmc", "share_of_atoms": 0.107, "formation_energy_eV_per_atom": -0.621, "structure_is_from": "the Materials Project"}], "energy_above_that_mixture_meV_per_atom": 2}, "notes_on_the_results": {"notes": ["DFT reaches this structure both by itself and after a learned potential has taken the relaxation's first steps. No distortion of lower symmetry was looked for, except any that an order of spins or orbitals brings, so the crystal may be unstable against one.", "The relaxed crystal is itself among the listed phases, one from Alexandria.", "No moments survive from a start with parallel spins."]}, "run_times": {"relaxation_and_ground_state": ["The learned potential PET-MAD, first guess at the structure, which DFT may not use (14 atoms): 15 s on 4 vCPUs (Intel Xeon).", "r²SCAN single point, 3 runs (14 atoms): from 18 s (96 k-points, light settings) to 26 s (45 k-points, spin-polarised) on 4 vCPUs (AMD EPYC), summing to 64 s.", "r²SCAN single point, 2 runs (14 atoms): 10 s (96 k-points, spin-polarised, light settings) and 14 s (288 k-points) on 16 vCPUs (AMD EPYC).", "r²SCAN relaxation, 2 runs (14 atoms): 10 s (48 k-points, 4 steps) and 20 s (135 k-points, 6 steps) on 16 vCPUs (AMD EPYC).", "r²SCAN single point with band energies (14 atoms, 135 k-points, bands at 118 k-points): 23 s on 16 vCPUs (AMD EPYC).", "Together these used 26 vCPU-minutes."]}}